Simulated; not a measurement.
{"formula": "Ca2FeAl2Si3O12(OH)", "space_group": "P2_1/m", "property": "band gap and magnetic moments under pressure", "method": {"name": "r²SCAN+U (U = 2.5 eV on Fe), from cells of slightly less and more volume with the shape and atoms relaxed, at 0 K", "program": "dft", "known_error": "In our tests of r²SCAN on nine mostly stiff crystals without moments, the gap's dE/d ln V was on average 1.0 eV from the measured one and its dE/dP 7 meV per GPa, though a soft crystal's error per GPa can be many times that, and those tests say nothing of a magnet's slopes."}, "notes": ["The remaining notes are on the crystal's structure and ground state.", "In our tests on oxides, the gap in r²SCAN with a U missed measured ones by 0.5 eV on average, and was about as often too wide as too narrow.", "r²SCAN+U can choose the wrong magnetic order, or give one to a crystal that really has none."], "structure": {"cell": {"a": 8.909, "b": 5.651, "c": 10.154, "beta": 115.4}, "sites": [["Ca", "2e", 0.2467, 0.25, 0.3506], ["Ca", "2e", 0.3945, 0.25, 0.0743], ["Fe", "2e", 0.2951, 0.25, 0.7247], ["Al", "2a", 0, 0, 0], ["Al", "2c", 0, 0, 0.5], ["H", "2e", 0.0562, 0.25, 0.8269], ["Si", "2e", 0.6605, 0.25, 0.4521], ["Si", "2e", 0.6862, 0.25, 0.7742], ["Si", "2e", 0.8158, 0.25, 0.1806], ["O", "2e", 0.0515, 0.25, 0.6285], ["O", "2e", 0.0858, 0.25, 0.9311], ["O", "2e", 0.486, 0.25, 0.3164], ["O", "2e", 0.5309, 0.25, 0.8137], ["O", "2e", 0.6211, 0.25, 0.5964], ["O", "2e", 0.9302, 0.25, 0.09], ["O", "2e", 0.9574, 0.25, 0.3537], ["O", "4f", 0.2019, 0.5143, 0.1636], ["O", "4f", 0.2329, 0.507, 0.5392], ["O", "4f", 0.3051, 0.5191, 0.8573]], "relaxed_in": "r²SCAN+U (U = 2.5 eV on Fe)", "starting_structure": "a calculated one from the Materials Project"}, "values": {"gap_slope_with_pressure_meV_per_GPa": -11.1, "gap_slope_with_log_volume_eV": 1.33, "least_direct_gap_slope_with_log_volume_eV": 1.3, "log_moment_slope_with_log_volume": 0.02, "hydrostatic_bulk_modulus_GPa": 119}, "ground_state": {"method": "r²SCAN+U", "program": "dft", "energy_above_hull_meV_per_atom": 0, "band_gap_eV": 2.63, "magnetic_order": "antiferromagnetic"}, "notes_on_the_results": {"notes": ["With 2% less and more volume (steps of 0.02 in ln V), and the shape and atoms relaxed, in the same magnetic order, the pressure changes by +2.49 and −2.29 GPa, which is a bulk modulus of 119 GPa. Each 1% of volume changes a by 0.38%, b by 0.25% and c by 0.39%, and the angles too.", "The r²SCAN+U gap changes by −25 meV when squeezed and by +28 meV when stretched, so dE/d ln V is 1.33 eV and dE/dP is −11.1 meV per GPa.", "The least direct gap changes by −25 meV when squeezed and by +28 meV when stretched, so its dE/d ln V is 1.30 eV and its dE/dP is −10.9 meV per GPa.", "The integral of the spin density's size, which is 0.23 μB per atom, changes by −0.05% when squeezed and by +0.04% when stretched, so d ln m/d ln V is 0.02."]}, "run_times": {"this_property": ["r²SCAN+U relaxation in a fixed cell, 11 runs (88 atoms, 48 k-points, spin-polarised): from 2.3 min (5 steps) to 9.5 min (6 steps) on 16 vCPUs, summing to 48 min.", "r²SCAN+U single point with band energies, 3 runs (88 atoms, 48 k-points, spin-polarised): from 2.4 min (bands at 53 k-points) to 3.0 min (bands at 29 k-points) on 16 vCPUs, summing to 7.7 min.", "Together these used 15 vCPU-hours."]}}